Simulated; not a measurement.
{"formula": "Tl2BaNbCl8", "space_group": "P2/m", "property": "Bader charges", "method": {"name": "r²SCAN+rVV10, with Bader's analysis of the density", "program": "our DFT code", "known_error": "In our tests on over 100 crystals, our DFT code's and VASP's mean charges of an element differed by 0.01 e in the median, and by about 0.3 e at most, in perchlorates, where our DFT code's match a calculation with all the electrons."}, "notes": ["Sites are numbered by element in the order of the structure's list, and are given only where an element's atoms differ by 0.05 e or more.", "A Bader charge is not an oxidation state: in a salt it's usually smaller, and in an alloy it also counts how the atoms share the space.", "Our own script averages the atoms' charges, and gives any maximum of the density on a bond between two like atoms of a non-metal or metalloid to those atoms.", "The values leave out spin–orbit coupling.", "The remaining notes are on the crystal's structure and ground state.", "Without a U, the gap in r²SCAN+rVV10 of a compound with moments on an open d shell can be several times too narrow.", "r²SCAN+rVV10 can choose the wrong magnetic order, or give one to a crystal that really has none."], "caution": "The crystal's structure or ground state is in some doubt; see the notes after the results.", "structure": {"cell": {"a": 5.682, "b": 8.956, "c": 7.451, "beta": 106.22}, "sites": [["Tl", "2i", 0, 0.2552, 0], ["Ba", "1g", 0.5, 0, 0.5], ["Nb", "1h", 0.5, 0.5, 0.5], ["Cl", "2m", -0.0335, 0, 0.2537], ["Cl", "2n", 0.0891, 0.5, 0.3205], ["Cl", "4o", 0.4344, 0.3, 0.7109]], "relaxed_in": "r²SCAN+rVV10", "starting_structure": "a calculated one from the Alexandria database"}, "values": {"mean_charges_e": {"Tl": 0.77, "Ba": 1.64, "Nb": 2.18, "Cl": -0.67}, "charges_of_unlike_sites_e": {"Cl1": -0.75, "Cl2": -0.58, "Cl3": -0.68}, "mean_basin_volumes_Å3": {"Tl": 31.5, "Ba": 28.0, "Nb": 12.3, "Cl": 31.0}}, "ground_state": {"method": "r²SCAN+rVV10", "program": "our DFT code", "energy_above_hull_meV_per_atom": 101, "magnetic_order": "antiferromagnetic"}, "notes_on_the_results": {"notes": ["The basins leave out 4% of the cell, where the density is under 0.001 electrons per bohr³.", "The remaining notes are on the crystal's structure and ground state.", "The crystal's relaxation moved far from the starting structure."]}, "run_times": {"this_property": ["Our DFT code, r²SCAN+rVV10 single point with Bader charges (24 atoms, 60 k-points, spin-polarised): 70 s on 16 vCPUs (Intel Xeon)."]}}